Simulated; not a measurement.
{"formula": "BaCaNb4O12", "space_group": "P4/mmm", "property": "electric field gradients and quadrupole couplings", "method": {"name": "r²SCAN", "program": "dft", "known_error": "In our tests on 74 crystals, 83 quadrupole couplings of various elements lay typically 10% from the measured ones, and within 25% four times in five, though small ones can be far off."}, "notes": ["The gradients are for atoms at rest. Vzz is the tensor's principal value of largest size. A coupling is the size of eQVzz/h, for the isotope's tabulated quadrupole moment Q (Stone, IAEA, INDC(NDS)-0833, 2021). A site's number counts its element's sites in the structure's order.", "The remaining notes are on the crystal's structure and ground state.", "The gap in r²SCAN is typically 20 to 30% too narrow, by our tests."], "values": {"sites": {"Ba": {"Vzz_1e21_V_per_m2": 2.38, "asymmetry": 0.06, "isotope": "137Ba", "quadrupole_coupling_size_MHz": 13.6, "highest_NQR_line_MHz": 6.8}, "Ca": {"Vzz_1e21_V_per_m2": -0.39, "asymmetry": 0.09, "isotope": "43Ca", "quadrupole_coupling_size_MHz": 0.387, "highest_NQR_line_MHz": 0.083}, "Nb": {"Vzz_1e21_V_per_m2": 1.22, "asymmetry": 0.52, "Vzz_axis": "at right angles to c", "isotope": "93Nb", "quadrupole_coupling_size_MHz": 9.47, "highest_NQR_line_MHz": 1.54}, "O1": {"Vzz_1e21_V_per_m2": -2.85, "asymmetry": 0.26, "isotope": "17O", "quadrupole_coupling_size_MHz": 1.76, "highest_NQR_line_MHz": 0.522}, "O2": {"Vzz_1e21_V_per_m2": -2.34, "asymmetry": 0.16, "isotope": "17O", "quadrupole_coupling_size_MHz": 1.45, "highest_NQR_line_MHz": 0.433}, "O3": {"Vzz_1e21_V_per_m2": -2.72, "asymmetry": 0.12, "isotope": "17O", "quadrupole_coupling_size_MHz": 1.69, "highest_NQR_line_MHz": 0.504}}}, "structure": {"cell": {"a": 5.607, "c": 7.923}, "sites": [["Ba", "1a", 0, 0, 0], ["Ca", "1d", 0.5, 0.5, 0.5], ["Nb", "4i", 0, 0.5, 0.2533], ["O", "2e", 0, 0.5, 0.5], ["O", "2f", 0, 0.5, 0], ["O", "8r", 0.253, 0.253, 0.2574]], "relaxed_in": "r²SCAN", "starting_structure": "a calculated one from the Materials Project"}, "ground_state": {"method": "r²SCAN", "program": "dft", "energy_above_hull_meV_per_atom": 113, "magnetic_order": "none"}, "notes_on_the_results": {"notes": ["By Löwdin's projections, Nb's d orbitals hold 3.01 electrons, and dxy + dx²−y² − (dxz + dyz)/2 − dz² is 0.00, with z along the axis of Vzz. These counts move charge from anions to cations, so they compare only between sites with like neighbours, and to about 0.03 electron. A positive imbalance makes Vzz more positive, but uneven p orbitals, which aren't counted, often outweigh it.", "The remaining notes are on the crystal's structure and ground state.", "The crystal's relaxation began in space group Cmmm with 18 atoms in the primitive cell, and ended within 0.03 Å of the higher symmetry of space group P4/mmm."]}, "run_times": {"this_property": ["r²SCAN single point with electric field gradients (18 atoms, 150 k-points): 15 s on 4 vCPUs (AMD EPYC).", "r²SCAN single point (18 atoms, 150 k-points): 23 s on 4 vCPUs (AMD EPYC).", "Together these used 2.5 vCPU-minutes."]}}